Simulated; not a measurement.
{"subject": "Diffusion of one Pb adatom on Mo(100)", "series": ["Adatoms on Mo(100), in which the adatom changes", "Pb adatoms on metals' bcc (100) faces, in which the substrate's metal changes"], "substrate": "The cell has Mo₉₆ and one adatom, in 12.52 × 12.52 Å at 90°, and is 23.3 Å high. It was cut from the bcc crystal (a = 3.130 Å in PBEsol), and its lowest 32 atoms are held. The clean slab was relaxed in each semilocal method, also from one random shake, which found nothing lower by over 0.02 eV. No other reconstruction was tried, whatever the real face does.", "method": {"PBEsol": "Plane-wave PAW in the DFT code, with a cutoff of 420 eV (the middle of a smooth one), 3 × 3 k-points centred on Γ, Gaussian smearing of 0.15 eV extrapolated to zero, and a dipole correction. Sites and saddles were run without spin, unless a test of each found a lower magnetic state. Each site and saddle is converged to 0.03 eV/Å on DFT's own forces, and each saddle's DFT curvature along its path is negative or nearly zero, unless a doubt says otherwise. Forces had an SCF tolerance of 1e-6 eV an atom, which is looser than the default. Each energy had the default, and the program's search for lower electronic states. In a magnetic slab that search keeps the order of the slab's moments.", "r²SCAN+rVV10": "Converged in the same way at its own lattice constant (+0.4%), with a cutoff of 450 eV. Its points began at PBEsol's, and it had no search of its own for other sites or paths.", "RPBE": "Converged in the same way at its own lattice constant (+1.4%), with a cutoff of 420 eV. Its points began at PBEsol's, and it had no search of its own for other sites or paths.", "search": "The learned potential PET-MAD-S v1.6.0, corrected to this case's 63 PBEsol points, proposed the structures. From 9 unlike places it found 1 site and traced 2 paths between sites, and 3 exchanges with one surface atom, of which DFT followed the lowest if it came within about 0.6 eV of the hops. Every energy here is DFT's, but which sites a saddle joins, and the stability of each point in other directions, rest on that corrected potential.", "left_out": "The energies have no zero-point or thermal part, and no spin–orbit coupling. The cell is neutral, and the surface has no defects but those named."}, "known_errors": ["Against 87 measured barriers on flat faces, mostly of metals, r²SCAN+rVV10's median error is 26% (0.08 eV), more often too high than too low, which misses our mark of 20%. Between cases that share an adatom or a substrate and differ by over 0.1 eV, it has the right order in 169 of 186 pairs, with a mean error of 47% of the mean difference. The measurements have errors too, and those of different laboratories sometimes differ severalfold. On the 67 that all three have, the median errors are 25% in r²SCAN+rVV10, 26% in PBEsol and 19% in RPBE.", "Against 26 measured adsorption energies of metal atoms, nearly all on metals, r²SCAN+rVV10's median error is 26% (0.53 eV; always guessing the measured median gives 15%), and it binds too strongly in 21. That misses our mark of 10%.", "A harder search from other starts, begun on another potential, was made for 24 random cases of this sort. It changed none of 31 barriers by over 0.03 eV, and 2 more had a value in only one of the searches. Rearranged structures are only met by chance, and it met one over 0.1 eV below the usual search's lowest in 1 of those cases. In one its lowest site was 1.6 eV (20%) higher.", "In 15 random cases on flat metals, two more layers with a finer k-mesh and more vacuum changed barriers by a mean of 0.01 eV (2% of their mean size) and at most 0.03 eV, and adsorption energies by a mean of 0.04 eV (1% or less of their mean size) and at most 0.14 eV. In 1 case the larger cell gave no barrier. In one more the two cells' lowest sites were unlike structures, 2.8 eV apart.", "In 11 random cases on flat metals, a wider cell changed barriers by a mean of 0.01 eV (3% of their mean size) and at most 0.07 eV, and adsorption energies by a mean of 0.04 eV (1% of their mean size) and at most 0.11 eV. In one more the two cells' lowest sites were unlike structures, 1.1 eV apart."], "meanings": "An adsorption energy is from the clean slab and the free atom, and is negative where the atom binds. A barrier for hopping is the highest saddle on the lowest route that was found from the adatom's lowest site to a copy of it, less that site's energy. A structure counts as rearranged, and not as a site, if an atom of the slab has left its place, or if the adatom lies over 2 Å below where it would touch the slab from above (by covalent radii). In an exchange the adatom takes a surface atom's place, and that atom becomes the adatom. Its barrier also counts from the lowest site.", "doubts": ["Some of these results are doubtful; see the notes after them."], "energies_eV": {"barrier for hopping, in the easiest direction": {"PBEsol": 0.988, "r²SCAN+rVV10": 0.91, "RPBE": 0.737}, "barrier for exchange with a surface atom": {"PBEsol": 1.41, "r²SCAN+rVV10": 1.54, "RPBE": 1.341}, "adsorption energy": {"PBEsol": -4.901, "r²SCAN+rVV10": -4.711, "RPBE": -3.855}}, "agreement_between_methods": ["The barrier for hopping spans 0.251 eV among these 3 methods, or 29% of their mean size.", "The adsorption energy spans 1.046 eV among these 3 methods, or 23% of their mean size.", "Of the easiest hop and exchange, the easiest hop is lower in PBEsol, r²SCAN+rVV10 and RPBE.", "They agree on the sign of each energy that more than one of them gives."], "rates_per_second": {"about": "At 25, 100, 250 and 400 °C, for crossing one copy of that saddle from the site that its barrier counts from, by transition-state theory with no tunnelling or recrossing. Every method takes PBEsol's prefactors, which treat the adatom alone, on a held slab, as a quantum harmonic oscillator. The prefactors haven't been checked against measurements, and an error of 0.1 eV in a barrier changes a rate 49-fold at 25 °C and 5.6-fold at 400 °C.", "hopping, in the easiest direction": {"prefactor": "2.8e12, 2.7e12, 2.7e12, 2.7e12 (from vibrations of 2.3, 2.3 and 2.8 THz at the site, and 2.1 and 2.7 THz across the saddle)", "PBEsol": "5.5e-5, 1.2e-1, 8.3e2, 1.1e5", "r²SCAN+rVV10": "1.1e-3, 1.4e0, 4.7e3, 4.2e5", "RPBE": "9.6e-1, 3.1e2, 2.2e5, 8.3e6", "fastest_over_slowest": "1.7e4, 2.5e3, 2.6e2, 76"}, "exchange with a surface atom": {"prefactor": "2.8e12, 2.7e12, 2.7e12, 2.7e12 (assumed to be that for hopping in the easiest direction, so these rates may be tenfold off or more)", "PBEsol": "4.0e-12, 2.5e-7, 7.2e-2, 7.6e1", "r²SCAN+rVV10": "2.6e-14, 4.4e-9, 4.0e-3, 8.1e0", "RPBE": "5.9e-11, 2.1e-6, 3.3e-1, 2.5e2", "fastest_over_slowest": "2.3e3, 4.9e2, 83, 31"}}, "routes_in_PBEsol": {"barrier for hopping, in the easiest direction": "Routes of this height span the whole plane. On the corrected potential one of them has 2 moves, of 3.3 and 3.3 Å, and advances by (3.1, -3.1) Å.", "barrier for exchange with a surface atom": "On the corrected potential the Mo atom that is pushed out ends 4.9 Å from where the adatom was."}, "sites_and_saddles_in_PBEsol": {"lowest site": {"place": "a fourfold hollow", "nearest_neighbours_A": "1 Mo at 2.87, 2 Mo at 2.89, 1 Mo at 2.90, 1 Mo at 3.10", "height_over_the_clean_slab's_outermost_atom_A": 1.72, "most_displaced_atom_of_the_slab": "Mo, by 0.24 Å", "adatom's_Bader_charge_e": -0.31, "adatom's_Hirshfeld_moment_muB": 0.0, "change_in_the_work_function_eV": -0.01, "atoms_around_the_adatom_A": "Pb 0.00 0.00 0.00; Mo -1.64 -1.64 -1.69; Mo 1.73 -1.58 -1.69; Mo -1.58 1.73 -1.69; Mo 1.66 1.66 -1.71; Mo 0.07 0.07 -3.09"}, "saddle of the hop": {"energy_over_the_lowest_site_eV": 0.988, "place": "a bridge", "nearest_neighbours_A": "2 Mo at 2.79", "height_over_the_clean_slab's_outermost_atom_A": 2.17, "most_displaced_atom_of_the_slab": "Mo, by 0.33 Å", "adatom's_Bader_charge_e": -0.1, "adatom's_Hirshfeld_moment_muB": 0.0, "change_in_the_work_function_eV": 0.05, "adatom's_rough_share_of_the_motion_along_the_path": 0.97, "atoms_around_the_adatom_A": "Pb 0.00 0.00 0.00; Mo -0.15 1.75 -2.16; Mo 0.15 -1.75 -2.16; Mo 2.90 -1.41 -2.14; Mo -2.90 1.41 -2.14; Mo 1.55 0.02 -3.61; Mo -1.55 -0.02 -3.61; Mo 3.25 1.42 -2.16; Mo -3.25 -1.42 -2.16"}, "saddle of the exchange": {"energy_over_the_lowest_site_eV": 1.41, "nearest_neighbours_A": "1 Mo at 2.85, 1 Mo at 2.90, 2 Mo at 2.99, 2 Mo at 3.35", "height_over_the_clean_slab's_outermost_atom_A": 1.03, "most_displaced_atom_of_the_slab": "Mo, by 2.41 Å, with its neighbours 1 Mo at 2.40, 2 Mo at 2.56, 1 Mo at 2.61 Å", "adatom's_Bader_charge_e": -0.17, "adatom's_Hirshfeld_moment_muB": 0.0, "change_in_the_work_function_eV": 0.04, "adatom's_rough_share_of_the_motion_along_the_path": 0.4, "atoms_around_the_adatom_A": "Pb 0.00 0.00 0.00; Mo -2.01 -2.01 -0.13; Mo 1.02 1.02 -2.52; Mo 2.74 -0.58 -1.03; Mo -0.59 2.74 -1.03; Mo 0.95 -2.12 -2.41; Mo -2.12 0.95 -2.41; Mo 2.40 2.41 -1.04; Mo -2.14 -2.14 -2.53; Mo -0.51 -3.90 -0.98; Mo -3.90 -0.51 -0.97; Mo -0.57 -0.56 -4.04"}, "end of the exchange": {"nearest_neighbours_A": "1 Mo at 2.87, 1 Mo at 3.00, 2 Mo at 3.09, 2 Mo at 3.11, 1 Mo at 3.21, 2 Mo at 3.28", "height_over_the_clean_slab's_outermost_atom_A": 0.76, "most_displaced_atom_of_the_slab": "Mo, by 3.18 Å, with its neighbours 1 Mo at 2.33, 2 Mo at 2.51 Å", "place": "in the place of the atom that it pushed out", "adatom's_Bader_charge_e": -0.09, "adatom's_Hirshfeld_moment_muB": 0.0, "change_in_the_work_function_eV": -0.2, "atoms_around_the_adatom_A": "Pb 0.00 0.00 0.00; Mo 1.97 1.97 0.68; Mo -1.46 -1.46 -2.17; Mo -2.98 0.09 -0.80; Mo 0.09 -2.98 -0.80; Mo -1.48 1.67 -2.16; Mo 1.67 -1.48 -2.16; Mo 1.65 1.66 -2.20; Mo 0.27 3.19 -0.71; Mo 3.20 0.27 -0.71; Mo 0.10 0.10 -3.74"}}, "clean_surface": {"work_function_eV": {"PBEsol": 4.1, "r²SCAN+rVV10": 4.1, "RPBE": 3.81}, "top_layer's_d_band_centre_from_the_Fermi_level_eV": {"PBEsol": {"Mo": -0.02}}, "largest_Hirshfeld_moment_of_an_atom_muB": {"PBEsol": 0.0, "r²SCAN+rVV10": 0.69, "RPBE": 0.0}}, "free_atom": {"moment_muB": {"PBEsol": 2.0, "r²SCAN+rVV10": 2.0, "RPBE": 2.0}, "has_fractional_occupations_in": ["PBEsol"]}, "notes_on_the_results": {"doubts": ["The clean slab is magnetic in r²SCAN+rVV10 (up to 0.69 μB on an atom), but not in PBEsol and RPBE. That magnetism may be an error of the functional, which its values then carry."]}, "run_times": ["r²SCAN+rVV10 relaxation of a bulk metal in the DFT code (1 atoms): 9 s on 8 vCPUs (AMD EPYC).", "r²SCAN+rVV10 relaxation of a clean slab (96 atoms): 3,451 s on 16 vCPUs (AMD EPYC).", "PBEsol relaxation of a bulk metal in the DFT code (1 atoms): 7 s on 8 vCPUs (AMD EPYC).", "PBEsol relaxation of a clean slab, 2 runs (96 atoms): 278 to 531 s each on 16 vCPUs (AMD EPYC).", "search for sites and paths on the learned potential PET-MAD-S v1.6.0 (97 atoms): 249 s on 8 vCPUs (Intel Xeon).", "PBEsol single points that steer the search in the DFT code, 6 runs (97 atoms): 14 to 24 s each on one H100.", "search for sites and paths on the learned potential PET-MAD-S v1.6.0, corrected to the DFT points so far, 4 runs (97 atoms): 286 to 1,818 s each on 8 vCPUs (AMD EPYC, Intel Xeon).", "PBEsol points that settle a minimum, and its search for lower states, in the DFT code, 4 runs (97 atoms): 46 to 109 s each on one H100.", "PBEsol points that settle a saddle, and its search for lower states, in the DFT code, 5 runs (97 atoms): 45 to 77 s each on one H100.", "search for sites and paths on the learned potential PET-MAD-S v1.6.0, corrected to the DFT points so far (97 atoms): 529 s on 16 vCPUs (AMD EPYC).", "PBEsol single point of a clean slab, with the search for lower states, in the DFT code (96 atoms): 424 s on 16 vCPUs (AMD EPYC).", "PBEsol states of a free atom in the DFT code (1 atoms): 67 s on 8 vCPUs (AMD EPYC).", "PBEsol single points for the adatom's vibrations in the DFT code, 3 runs (97 atoms): 23 s each on one H100.", "r²SCAN+rVV10 single point of a clean slab, with the search for lower states, in the DFT code (96 atoms): 1,305 s on 16 vCPUs (AMD EPYC).", "r²SCAN+rVV10 states of a free atom in the DFT code (1 atoms): 122 s on 8 vCPUs (AMD EPYC).", "r²SCAN+rVV10 points that settle a saddle, and its search for lower states, in the DFT code, 3 runs (97 atoms): 83 to 136 s each on one H100.", "r²SCAN+rVV10 points that settle a minimum, and its search for lower states, in the DFT code (97 atoms): 98 s on one H100.", "RPBE relaxation of a bulk metal in the DFT code (1 atoms): 7 s on 8 vCPUs (AMD EPYC).", "RPBE relaxation of a clean slab, 2 runs (96 atoms): 254 to 824 s each on 16 vCPUs (AMD EPYC).", "RPBE single point of a clean slab, with the search for lower states, in the DFT code (96 atoms): 613 s on 16 vCPUs (AMD EPYC).", "RPBE states of a free atom in the DFT code (1 atoms): 34 s on 8 vCPUs (AMD EPYC).", "RPBE points that settle a saddle, and its search for lower states, in the DFT code, 3 runs (97 atoms): 67 to 104 s each on one H100.", "RPBE points that settle a minimum, and its search for lower states, in the DFT code (97 atoms): 78 s on one H100."]}